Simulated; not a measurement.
{"formula": "Fe3(BO3)F3", "space_group": "P6_3/m", "property": "lattice thermal conductivity", "of": {"temperature_K": 600}, "method": {"name": "the phonons' Boltzmann equation with three-phonon, four-phonon and isotope scattering but none by spins, and wave-like tunnelling between branches, on forces from r²SCAN+U", "program": "The DFT code, phono3py 4.13 and FourPhonon 1.3, with our own scripts for the force constants", "known_error": "In our test of r²SCAN near 300 K on 7 crystals with such strongly damped phonons, it was typically a factor of 1.4 from the measured value, and mostly too low. None of those was a metal or a magnet, or held hydrogen."}, "notes": ["The crystal is taken as perfectly ordered, and any mixing of its elements on one kind of site, as in a solid solution, would usually lower the conductivity, and greatly if their masses differ widely.", "The conductivity is a mean over directions, for the perfect lattice as it is at 0 K, whether or not that survives to this temperature.", "The force constants were fitted to the forces in 70 randomly displaced supercells, with Born charges found by perturbation theory with PBEsol+U, on the crystal as relaxed in that, with a U of 3.5 eV on Fe.", "The forces are those of the antiferromagnetic state that was calculated, at 0 K. Heat that the spins carry is left out, and so is their scattering of phonons. That scattering would lower the lattice's part, above all where the spins are disordered. In our test at 300 K, MnF₂, MnO and MnTe, and NiO and Fe₂O₃ with a U, came out at 0.7 to 1.4 times their measured conductivities, but Cr₂O₃ at 3.4 times.", "The strongest bonds set the cubic forces' share, which says little of a loosely held atom.", "The carriers' medians are weighted by the heat that each mode carries, and that of the free path needn't be the product of the other two. These medians follow whichever modes still carry the heat, so more scattering can raise them.", "Branches are counted from the lowest at each wavevector.", "The phonons' mesh has 325 wavevectors, and a listed mode's share of the heat is that of all its equivalent wavevectors together. The modes nearest Γ also stand for the longer waves that the mesh misses, so their shares, and those of the lowest frequencies, depend on the mesh.", "Tunnelling between branches is in the conductivity, and is left out of the shares of the heat and of the medians.", "The heat capacity and the diffusivity too are the vibrations' alone.", "Wavevectors q are in the reciprocal axes of the conventional cell.", "The remaining notes are on the crystal's structure and ground state.", "In our tests on oxides, the gap in r²SCAN with a U missed measured ones by 0.5 eV on average, and was about as often too wide as too narrow.", "r²SCAN+U can choose the wrong magnetic order, or give one to a crystal that really has none."], "caution": "Some of these results are doubtful; see the notes after them.", "values": {"conductivity_W_per_m_K": 2.5, "conductivity_by_axis_W_per_m_K": {"a": 2.0, "b": 2.0, "c": 3.4}, "isotopically_pure_conductivity_W_per_m_K": 2.6, "conductivity_in_100_nm_grains_W_per_m_K": 2.2, "conductivity_by_axis_within_one_100_nm_grain_W_per_m_K": {"a": 1.8, "b": 1.8, "c": 3.0}, "frequency_below_which_heat_is_carried_in_100_nm_grains_cm-1": {"50%": 67, "90%": 241}, "percent_of_heat_by_the_lowest_three_branches_in_100_nm_grains": 69, "lattice_thermal_diffusivity_mm2_per_s": 0.76, "isochoric_heat_capacity_MJ_per_m3_K": 3.3, "heat_carriers": {"median_free_path_nm": 13, "median_speed_km_per_s": 2.8, "median_lifetime_ps": 4.0, "percent_of_heat_capacity_that_carries_half_the_heat": 0.73}, "frequency_below_which_heat_is_carried_cm-1": {"50%": 65, "90%": 216}, "percent_of_heat_by_frequency_cm-1": {"0 to 50": 30, "50 to 100": 48, "100 to 150": 7, "150 to 200": 5, "200 to 250": 3, "250 to 300": 3, "300 to 350": 1, "over 350": 4}, "percent_of_heat_by_branch": {"1": 26, "2": 26, "3": 22, "4": 3, "5": 2, "6": 3, "7 to 60": 18}, "modes_that_carry_the_most_heat": [{"branch": 3, "at": "q = (1/5, 0, 0)", "equivalent_wavevectors": 6, "frequency_cm-1": 57, "speed_km_per_s": 6.0, "lifetime_ps": 7.5, "percent_of_heat": 8.8}, {"branch": 2, "at": "q = (1/5, 0, 1/13)", "equivalent_wavevectors": 12, "frequency_cm-1": 38, "speed_km_per_s": 3.3, "lifetime_ps": 11, "percent_of_heat": 6.4}, {"branch": 3, "at": "q = (1/5, 0, 1/13)", "equivalent_wavevectors": 12, "frequency_cm-1": 66, "speed_km_per_s": 5.0, "lifetime_ps": 4.0, "percent_of_heat": 5.3}, {"branch": 1, "at": "q = (1/5, 0, 0)", "equivalent_wavevectors": 6, "frequency_cm-1": 22, "speed_km_per_s": 2.6, "lifetime_ps": 20, "percent_of_heat": 4.3}, {"branch": 1, "at": "q = (1/5, 0, 1/13)", "equivalent_wavevectors": 12, "frequency_cm-1": 36, "speed_km_per_s": 2.8, "lifetime_ps": 8.8, "percent_of_heat": 3.6}, {"branch": 2, "at": "q = (1/5, 0, 0)", "equivalent_wavevectors": 6, "frequency_cm-1": 29, "speed_km_per_s": 2.8, "lifetime_ps": 11, "percent_of_heat": 2.8}, {"branch": 3, "at": "q = (0, 0, 1/13)", "equivalent_wavevectors": 2, "frequency_cm-1": 45, "speed_km_per_s": 5.6, "lifetime_ps": 8.4, "percent_of_heat": 2.7}, {"branch": 1, "at": "q = (1/5, 1/5, 1/13)", "equivalent_wavevectors": 12, "frequency_cm-1": 49, "speed_km_per_s": 2.9, "lifetime_ps": 6.3, "percent_of_heat": 2.4}], "heat_capacity_weighted_anharmonic_linewidth_percent_of_frequency": 5.6, "cubic_forces_at_classical_thermal_displacements_percent_of_harmonic": 25, "four_phonon_percent_of_heat_carrying_phonons_scattering": 15, "tunnelling_percent_of_conductivity": 23}, "structure": {"cell": {"a": 8.887, "c": 3.342}, "sites": [["Fe", "6h", 0.3691, 0.0306, 0.25], ["B", "2c", "1/3", "2/3", 0.25], ["O", "6h", 0.1553, 0.6007, 0.25], ["F", "6h", 0.2947, 0.2064, 0.25]], "relaxed_in": "r²SCAN+U (U = 2.5 eV on Fe)", "starting_structure": "a calculated one from the Open Quantum Materials Database"}, "ground_state": {"method": "r²SCAN+U", "program": "dft", "energy_above_hull_meV_per_atom": 0, "magnetic_order": "antiferromagnetic"}, "notes_on_the_results": {"notes": ["Those differ slightly, which adds to the error of any difference between the runs, and can by itself fail a check.", "The conductivity would be 14% higher without four-phonon scattering, and unchanged in the relaxation-time approximation.", "Our own correction for the longest sound waves, which phono3py's mesh samples poorly, gives 12% of the conductivity.", "The grains' walls are taken to scatter every phonon. The conductivity in grains includes 0.57 W/(m K) of tunnelling, which was calculated again with the walls' scattering added to the modes' widths. The values by axis within one grain include tunnelling.", "Tunnelling isn't calculated again for the mean values without four-phonon scattering and with one isotope of each element, but is held at 0.57 W/(m K).", "By the fitted force constants, the lowest optical mode at Γ is 82 cm⁻¹, moving the atoms mostly perpendicular to c, with 76% of its kinetic energy on Fe, 13% on O and 11% on F; and the lowest mode of the waves that double the cell, at M, is 46 cm⁻¹, moving the atoms mostly perpendicular to c, with 63% of its kinetic energy on Fe, 19% on F and 16% on O. A mode can be low because its atoms are heavy, so these shares needn't show which atom is held most loosely.", "At 600 K its phonons are strongly damped. Heat then also shifts their frequencies, which is left out, and can change the value by a third or more.", "A separate calculation of its harmonic spectrum, by frozen waves, found no imaginary mode at its own wavevectors.", "The remaining notes are on the crystal's structure and ground state.", "The lowest calculated mixture of competing phases rests on the fitted energy of Fe, with which that metal's compounds are usually off by 0.1 eV for each of its atoms, and seldom by over 0.3. Alloys and other metal-rich compounds of Fe are left out in r²SCAN+U, and one of them might lower the mixture."]}, "run_times": {"this_property": ["Drawing of randomly displaced supercells: 3 s on 4 vCPUs (AMD EPYC).", "r²SCAN+U single point, 72 runs (spin-polarised): from 32 s (80 atoms, 4 k-points) to 6.9 min (100 atoms, 2×2×2 k-mesh) on 16 vCPUs, summing to 1.9 h.", "r²SCAN+U single point (80 atoms, 2×2×2 k-mesh, spin-polarised): 6.1 min on 16 vCPUs (AMD EPYC).", "r²SCAN+U single point (100 atoms, 4 k-points, spin-polarised): 18 min on 32 vCPUs (Intel Xeon).", "r²SCAN+U single point, with its SCF unconverged (100 atoms, 4 k-points, spin-polarised): 8.2 min on 16 vCPUs (AMD EPYC).", "PBEsol+U single point, 4 runs (20 atoms, spin-polarised): from 11 s (54 k-points, light settings) to 21 s (63 k-points) on 4 vCPUs (AMD EPYC), summing to 60 s.", "PBEsol+U single point (20 atoms, 275 k-points, spin-polarised): 13 s on 16 vCPUs (AMD EPYC).", "PBEsol+U search for the lowest filling of the orbitals, 2 runs (20 atoms, 20 k-points, spin-polarised, light settings): 10 to 33 s each on 4 vCPUs (AMD EPYC).", "PBEsol+U relaxation (20 atoms, 63 k-points, spin-polarised, 6 steps): 19 s on 16 vCPUs (AMD EPYC).", "PBEsol+U single point with band energies, 2 runs (20 atoms, 275 k-points, spin-polarised): 13 s (bands at 9 k-points) and 25 s (bands at 68 k-points) on 16 vCPUs.", "PBEsol+U DFPT permittivity and Born charges with their ground state (20 atoms, 63 k-points, spin-polarised): 3.0 min on 16 vCPUs (AMD EPYC).", "phono3py and FourPhonon, phonon Boltzmann transport with three-phonon scattering and randomly sampled four-phonon processes, after a fit of force constants to given forces (20 atoms, 325 three-phonon q-points): 2.9 min on 16 vCPUs (Intel Xeon).", "Together these used 47 vCPU-hours."]}}